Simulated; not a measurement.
{"formula": "Y2Co2Ge3", "space_group": "Cmcm", "property": "electric field gradients and quadrupole couplings", "method": {"name": "r²SCAN", "program": "dft", "known_error": "In our tests on 74 crystals, none a known magnet or with a U, 83 quadrupole couplings lay typically 10% from the measured ones, but small ones can be far off, and in four salts with nearly degenerate d orbitals Fe's Mössbauer splittings were mostly 1.6 to 3 times too large."}, "notes": ["The gradients are for atoms at rest. Vzz is the tensor's principal value of largest size. A coupling is the size of eQVzz/h, for the isotope's tabulated quadrupole moment Q (Stone, IAEA, INDC(NDS)-0833, 2021). A site's number counts its element's sites in the structure's order.", "The gradients are those of the magnetic state, whose order, uneven filling of the orbitals or slight distortion can give a site a gradient or an asymmetry that the structure's symmetry forbids. Where it makes a site's atoms differ, the largest is given. An NQR line leaves out the hyperfine field of that order, which would split it.", "The remaining notes are on the crystal's structure and ground state.", "r²SCAN puts the magnetic metals Cr, Fe and Co too low in energy beside many of their compounds, so one that has been made can seem unstable, most of all where that element is among its competing phases.", "r²SCAN can give a metal moments that are too large, or that the real one lacks, and can choose the wrong order."], "caution": "Some of these results are doubtful; see the notes after them.", "structure": {"cell": {"a": 4.19, "b": 17.742, "c": 6.697}, "sites": [["Y", "4c", 0, 0.0503, 0.25], ["Y", "4c", 0, 0.8422, 0.25], ["Co", "8f", 0, 0.3056, 0.5712], ["Ge", "4c", 0, 0.2247, 0.25], ["Ge", "8f", 0, 0.4335, 0.0615]], "relaxed_in": "r²SCAN", "starting_structure": "a calculated one from the Alexandria database"}, "values": {"sites": {"Y1": {"Vzz_1e21_V_per_m2": -2.03, "asymmetry": 0.53}, "Y2": {"Vzz_1e21_V_per_m2": 3.7, "asymmetry": 0.96}, "Co": {"Vzz_1e21_V_per_m2": -5.11, "asymmetry": 0.94, "Vzz_axis": "at 30° to its shortest bond (to Co)", "isotope": "59Co", "quadrupole_coupling_size_MHz": 51.9, "highest_NQR_line_MHz": 10.1}, "Ge1": {"Vzz_1e21_V_per_m2": -6.07, "asymmetry": 0.22, "isotope": "73Ge", "quadrupole_coupling_size_MHz": 28.8, "highest_NQR_line_MHz": 4.78}, "Ge2": {"Vzz_1e21_V_per_m2": -7.78, "asymmetry": 0.49, "isotope": "73Ge", "quadrupole_coupling_size_MHz": 36.9, "highest_NQR_line_MHz": 6.02}}}, "ground_state": {"method": "r²SCAN", "program": "dft", "energy_above_hull_meV_per_atom": 53, "magnetic_order": "antiferromagnetic"}, "notes_on_the_results": {"notes": ["By Löwdin's projections, Co's d orbitals hold 7.81 electrons, and dxy + dx²−y² − (dxz + dyz)/2 − dz² is −0.09, with z along the axis of Vzz. These counts move charge from anions to cations, so they compare only between sites with like neighbours, and to about 0.03 electron. A positive imbalance makes Vzz more positive, but uneven p orbitals, which aren't counted, often outweigh it.", "At Y1, Y2, Ge1 and Ge2, a coarser mesh of k-points may change the gradient by up to a quarter, or by 0.04 × 10²¹ V/m² where it is small.", "Where the asymmetry is near 1, Vzz's sign and axis say little.", "The remaining notes are on the crystal's structure and ground state.", "In its magnetic order, a distortion shifts atoms by up to 0.02 Å, which is averaged out in the structure that is given."]}, "run_times": {"this_property": ["r²SCAN single point with electric field gradients, 2 runs (28 atoms, spin-polarised): 39 s (120 k-points) and 2.2 min (192 k-points) on 16 vCPUs.", "r²SCAN single point (28 atoms, 200 k-points, spin-polarised): 88 s on 16 vCPUs (AMD EPYC).", "Together these used 69 vCPU-minutes."]}}